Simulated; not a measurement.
{"formula": "SrLa2GeN4", "space_group": "Cmcm", "property": "electric field gradients and quadrupole couplings", "method": {"name": "r²SCAN", "program": "dft", "known_error": "In our tests on 74 crystals, 83 quadrupole couplings of various elements lay typically 10% from the measured ones, and within 25% four times in five, though small ones can be far off."}, "notes": ["The gradients are for atoms at rest. Vzz is the tensor's principal value of largest size. A coupling is the size of eQVzz/h, for the isotope's tabulated quadrupole moment Q (Stone, IAEA, INDC(NDS)-0833, 2021). A site's number counts its element's sites in the structure's order."], "caution": "Some of these results are doubtful; see the notes after them.", "structure": {"cell": {"a": 3.573, "b": 12.433, "c": 12.392}, "sites": [["Sr", "4c", 0, 0.0954, 0.25], ["La", "8f", 0, 0.3698, 0.041], ["Ge", "4c", 0, 0.8173, 0.25], ["N", "4a", 0, 0, 0], ["N", "4c", 0, 0.4093, 0.25], ["N", "8f", 0, 0.266, 0.6287]], "relaxed_in": "r²SCAN", "starting_structure": "a calculated one from the Alexandria database"}, "values": {"sites": {"Sr": {"Vzz_1e21_V_per_m2": -2.06, "asymmetry": 0.75, "isotope": "87Sr", "quadrupole_coupling_size_MHz": 15.2, "highest_NQR_line_MHz": 2.41}, "La": {"Vzz_1e21_V_per_m2": -2.79, "asymmetry": 0.44, "isotope": "139La", "quadrupole_coupling_size_MHz": 13.9, "highest_NQR_line_MHz": 2.92}, "Ge": {"Vzz_1e21_V_per_m2": -14.5, "asymmetry": 0.41, "isotope": "73Ge", "quadrupole_coupling_size_MHz": 68.7, "highest_NQR_line_MHz": 11.3}, "N1": {"Vzz_1e21_V_per_m2": 5.53, "asymmetry": 0.08, "Vzz_axis": "at 88° to its shortest bond (to La)", "isotope": "14N", "quadrupole_coupling_size_MHz": 2.73, "highest_NQR_line_MHz": 2.1}, "N2": {"Vzz_1e21_V_per_m2": 7.9, "asymmetry": 0.82, "Vzz_axis": "along a", "isotope": "14N", "quadrupole_coupling_size_MHz": 3.91, "highest_NQR_line_MHz": 3.73}, "N3": {"Vzz_1e21_V_per_m2": 4.08, "asymmetry": 0.19, "Vzz_axis": "at 13° to its shortest bond (to Ge)", "isotope": "14N", "quadrupole_coupling_size_MHz": 2.01, "highest_NQR_line_MHz": 1.61}}}, "ground_state": {"method": "r²SCAN", "program": "dft", "energy_above_hull_meV_per_atom": 95, "magnetic_order": "none"}, "notes_on_the_results": {"notes": ["By Löwdin's projections, N1's p orbital along the axis of Vzz holds 1.30 electrons, and the two across it 1.42 each on average; N2's p orbital along the axis of Vzz holds 1.18 electrons, and the two across it 1.50 each on average; N3's p orbital along the axis of Vzz holds 1.29 electrons, and the two across it 1.48 each on average. These counts move charge from anions to cations, so they compare only between sites with like neighbours, and to about 0.03 electron. In our tests such counts followed large changes of a gradient, but not always those of about 10%.", "Where the asymmetry is near 1, Vzz's sign and axis say little.", "The remaining notes are on the crystal's structure and ground state.", "At its size, the gap in r²SCAN is typically 20 to 40% too narrow, by our tests, and can be under half the real one."]}, "run_times": {"this_property": ["r²SCAN single point with electric field gradients (16 atoms, 225 k-points): 28 s on 4 vCPUs (AMD EPYC).", "r²SCAN single point (16 atoms, 225 k-points): 41 s on 4 vCPUs (AMD EPYC).", "Together these used 4.6 vCPU-minutes."]}}